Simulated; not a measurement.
{"formula": "Ca2YMoO6", "space_group": "P2_1/c", "property": "Bader charges", "method": {"name": "r²SCAN+U (U = 2.7 eV on Mo), with Bader's analysis of the density", "program": "our DFT code", "known_error": "In our tests on over 100 crystals, our DFT code's and VASP's mean charges of an element differed by 0.01 e in the median, and by about 0.3 e at most, in perchlorates, where our DFT code's match a calculation with all the electrons."}, "notes": ["Sites are numbered by element in the order of the structure's list, and are given only where an element's atoms differ by 0.05 e or more.", "A Bader charge is not an oxidation state: in a salt it's usually smaller, and in an alloy it also counts how the atoms share the space.", "Our own script averages the atoms' charges, and gives any maximum of the density on a bond between two like atoms of a non-metal or metalloid to those atoms.", "The remaining notes are on the crystal's structure and ground state.", "The gap in r²SCAN+U may be too narrow, but a U on Mo or W can also open a gap in a crystal that is really a metal.", "r²SCAN+U can choose the wrong magnetic order, or give one to a crystal that really has none.", "A U can give moments to a compound with one d electron that really has none, as it does the metal SrVO₃, and VO₂, whose ions really pair."], "caution": "The crystal's structure or ground state is in some doubt; see the notes after the results.", "structure": {"cell": {"a": 5.547, "b": 5.792, "c": 9.839, "beta": 125.08}, "sites": [["Ca", "4e", 0.2385, 0.0566, 0.7499], ["Y", "2a", 0, 0, 0], ["Mo", "2d", 0.5, 0, 0.5], ["O", "4e", 0.1656, 0.1762, 0.4492], ["O", "4e", 0.2564, 0.7099, 0.4354], ["O", "4e", 0.377, 0.0494, 0.2652]], "relaxed_in": "r²SCAN+U (U = 2.7 eV on Mo)", "starting_structure": "a calculated one from the Alexandria database"}, "values": {"mean_charges_e": {"Ca": 1.6, "Y": 2.2, "Mo": 2.67, "O": -1.35}, "charges_of_unlike_sites_e": {"O1": -1.31, "O2": -1.36, "O3": -1.36}, "mean_basin_volumes_Å3": {"Ca": 11.9, "Y": 12.1, "Mo": 9.3, "O": 14.0}}, "ground_state": {"method": "r²SCAN+U", "program": "our DFT code", "energy_above_hull_meV_per_atom": 30, "magnetic_order": "ferromagnetic", "kind_of_order_is_decided_in_this_method": false}, "notes_on_the_results": {"notes": ["The remaining notes are on the crystal's structure and ground state.", "The magnetic order is undecided, since the lowest states are too close to rank with confidence.", "The gap depends on the order: in r²SCAN+U and on the same k-points, another state, with opposed spins and no net moment, has a gap that is 0.39 eV wider."]}, "run_times": {"this_property": ["Our DFT code, r²SCAN+U single point with Bader charges (20 atoms, 160 k-points, spin-polarised): 51 s on 16 vCPUs (AMD EPYC)."]}}